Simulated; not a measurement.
{"formula": "HoAgSe2", "space_group": "P2_12_12_1", "property": "infrared spectrum", "method": {"name": "r²SCAN, from the harmonic vibrations at Γ and the Born charges", "program": "our DFT code", "known_error": "In our tests of r²SCAN on 200 measured infrared and Raman lines of 41 crystals, half of the frequencies were within 1.6% and nine in ten within 7%, soft ones worst, but no intensity was compared with a measurement; none of those tests used our PAW files with 4f in the core."}, "notes": ["By symmetry, the optical modes are 12A, seen in Raman spectra alone; and 11B1 + 11B2 + 11B3, seen in both Raman and infrared spectra.", "Only a few kinds of bond are examined in naming a mode's motion, so it may also stretch others.", "The lines are at their harmonic, transverse frequencies. Stability away from Γ wasn't calculated. Intensities are areas, averaged over directions and for a mole of the formula as it's written. A relative one has the largest as 100, and is null where symmetry forbids the line. Brackets give the direction of the field that is absorbed. Only the main shares of the kinetic energy are given.", "The remaining notes are on the crystal's structure and ground state.", "A real form can lie above another if it is made at high pressure or temperature. DFT can also misrank two forms, as r²SCAN puts rutile above anatase, and hcp Co above bcc.", "Ho is calculated as trivalent, with its 4f electrons held in the core, so their moment and levels are left out. Its PAW file is pslibrary's, regenerated with an added f projector that was set by agreement with VASP.", "r²SCAN puts Cu's and Ag's filled d levels too high, so such a compound's gap is typically 0.6 to 1.1 eV too narrow, and can close."], "values": {"infrared_active_lines": 33, "strongest_line_cm-1": 124, "its_intensity_km_per_mol": 227, "total_intensity_km_per_mol": 900, "highest_polar_longitudinal_frequency_cm-1": 208, "lines": [{"frequency_cm-1": 27, "symmetry": "A", "relative_intensity": null, "raman_active": true, "kinetic_energy": "Ag 77%, Se 17%"}, {"frequency_cm-1": 33, "symmetry": "B2 (∥ b)", "relative_intensity": 0, "raman_active": true, "kinetic_energy": "Ag 88%"}, {"frequency_cm-1": 39, "symmetry": "A", "relative_intensity": null, "raman_active": true, "kinetic_energy": "Ho 48%, Se 32%, Ag 21%"}, {"frequency_cm-1": 40, "symmetry": "B1 (∥ c)", "relative_intensity": 0, "raman_active": true, "kinetic_energy": "Ag 52%, Ho 27%, Se 21%"}, {"frequency_cm-1": 47, "symmetry": "A", "relative_intensity": null, "raman_active": true, "kinetic_energy": "Ho 53%, Ag 30%, Se 17%"}, {"frequency_cm-1": 50, "symmetry": "B3 (∥ a)", "relative_intensity": 1, "raman_active": true, "kinetic_energy": "Ag 72%"}, {"frequency_cm-1": 50, "symmetry": "B1 (∥ c)", "relative_intensity": 0, "raman_active": true, "kinetic_energy": "Ag 51%, Ho 28%, Se 22%"}, {"frequency_cm-1": 51, "symmetry": "B3 (∥ a)", "relative_intensity": 0, "raman_active": true, "kinetic_energy": "Ag 69%, Se 18%"}, {"frequency_cm-1": 57, "symmetry": "A", "relative_intensity": null, "raman_active": true, "kinetic_energy": "Ag 63%, Se 19%, Ho 17%"}, {"frequency_cm-1": 58, "symmetry": "B2 (∥ b)", "relative_intensity": 0, "raman_active": true, "kinetic_energy": "Ho 61%, Se 26%"}, {"frequency_cm-1": 60, "symmetry": "B1 (∥ c)", "relative_intensity": 0, "raman_active": true, "kinetic_energy": "Ag 61%, Ho 26%"}, {"frequency_cm-1": 72, "symmetry": "B2 (∥ b)", "relative_intensity": 0, "raman_active": true, "kinetic_energy": "Ag 75%, Ho 17%"}, {"frequency_cm-1": 74, "symmetry": "B3 (∥ a)", "relative_intensity": 0, "raman_active": true, "kinetic_energy": "Ag 81%"}, {"frequency_cm-1": 74, "symmetry": "A", "relative_intensity": null, "raman_active": true, "kinetic_energy": "Ag 55%, Ho 35%"}, {"frequency_cm-1": 75, "symmetry": "B1 (∥ c)", "relative_intensity": 1, "raman_active": true, "kinetic_energy": "Ho 53%, Ag 35%"}, {"frequency_cm-1": 78, "symmetry": "B2 (∥ b)", "relative_intensity": 2, "raman_active": true, "kinetic_energy": "Ag 56%, Se 28%, Ho 16%", "motion": "stretches Ag–Se"}, {"frequency_cm-1": 89, "symmetry": "B2 (∥ b)", "relative_intensity": 0, "raman_active": true, "kinetic_energy": "Ho 75%, Se 24%"}, {"frequency_cm-1": 89, "symmetry": "B3 (∥ a)", "relative_intensity": 0, "raman_active": true, "kinetic_energy": "Ho 57%, Se 32%"}, {"frequency_cm-1": 98, "symmetry": "B3 (∥ a)", "relative_intensity": 8, "raman_active": true, "kinetic_energy": "Ho 84%"}, {"frequency_cm-1": 99, "symmetry": "B1 (∥ c)", "relative_intensity": 0, "raman_active": true, "kinetic_energy": "Ag 41%, Se 36%, Ho 24%", "motion": "stretches Ag–Se"}, {"frequency_cm-1": 114, "symmetry": "A", "relative_intensity": null, "raman_active": true, "kinetic_energy": "Se 65%, Ho 20%", "motion": "stretches Ag–Se"}, {"frequency_cm-1": 122, "symmetry": "A", "relative_intensity": null, "raman_active": true, "kinetic_energy": "Se 78%, Ho 18%", "motion": "stretches Ho–Se"}, {"frequency_cm-1": 122, "symmetry": "B2 (∥ b)", "relative_intensity": 0, "raman_active": true, "kinetic_energy": "Se 72%, Ag 21%", "motion": "stretches Ag–Se"}, {"frequency_cm-1": 124, "symmetry": "B3 (∥ a)", "relative_intensity": 100, "raman_active": true, "kinetic_energy": "Se 56%, Ho 43%", "motion": "stretches Ho–Se"}, {"frequency_cm-1": 126, "symmetry": "B1 (∥ c)", "relative_intensity": 75, "raman_active": true, "kinetic_energy": "Se 67%, Ho 28%", "motion": "stretches Ho–Se"}, {"frequency_cm-1": 128, "symmetry": "A", "relative_intensity": null, "raman_active": true, "kinetic_energy": "Ho 55%, Se 33%", "motion": "stretches Ho–Se"}, {"frequency_cm-1": 132, "symmetry": "B3 (∥ a)", "relative_intensity": 19, "raman_active": true, "kinetic_energy": "Se 91%", "motion": "stretches Ho–Se"}, {"frequency_cm-1": 134, "symmetry": "B2 (∥ b)", "relative_intensity": 6, "raman_active": true, "kinetic_energy": "Se 86%", "motion": "stretches Ho–Se"}, {"frequency_cm-1": 138, "symmetry": "B1 (∥ c)", "relative_intensity": 0, "raman_active": true, "kinetic_energy": "Se 68%, Ag 17%, Ho 15%", "motion": "stretches Ho–Se and Ag–Se"}, {"frequency_cm-1": 144, "symmetry": "B1 (∥ c)", "relative_intensity": 36, "raman_active": true, "kinetic_energy": "Se 80%", "motion": "stretches Ag–Se and Ho–Se"}, {"frequency_cm-1": 145, "symmetry": "B2 (∥ b)", "relative_intensity": 59, "raman_active": true, "kinetic_energy": "Se 66%, Ho 32%", "motion": "stretches Ho–Se"}, {"frequency_cm-1": 145, "symmetry": "A", "relative_intensity": null, "raman_active": true, "kinetic_energy": "Se 69%, Ho 22%", "motion": "stretches Ho–Se"}, {"frequency_cm-1": 147, "symmetry": "B2 (∥ b)", "relative_intensity": 35, "raman_active": true, "kinetic_energy": "Se 77%", "motion": "stretches Ho–Se and Ag–Se"}, {"frequency_cm-1": 155, "symmetry": "B3 (∥ a)", "relative_intensity": 1, "raman_active": true, "kinetic_energy": "Se 81%, Ag 18%", "motion": "stretches Ag–Se"}, {"frequency_cm-1": 156, "symmetry": "B1 (∥ c)", "relative_intensity": 1, "raman_active": true, "kinetic_energy": "Se 57%, Ho 42%", "motion": "stretches Ho–Se"}, {"frequency_cm-1": 162, "symmetry": "A", "relative_intensity": null, "raman_active": true, "kinetic_energy": "Se 91%", "motion": "stretches Ho–Se"}, {"frequency_cm-1": 165, "symmetry": "B1 (∥ c)", "relative_intensity": 25, "raman_active": true, "kinetic_energy": "Se 90%", "motion": "stretches Ho–Se and Ag–Se"}, {"frequency_cm-1": 167, "symmetry": "B3 (∥ a)", "relative_intensity": 3, "raman_active": true, "kinetic_energy": "Se 87%", "motion": "stretches Ag–Se and Ho–Se"}, {"frequency_cm-1": 171, "symmetry": "A", "relative_intensity": null, "raman_active": true, "kinetic_energy": "Se 79%", "motion": "stretches Ag–Se and Ho–Se"}, {"frequency_cm-1": 173, "symmetry": "B2 (∥ b)", "relative_intensity": 18, "raman_active": true, "kinetic_energy": "Se 91%", "motion": "stretches Ho–Se"}, {"frequency_cm-1": 173, "symmetry": "B3 (∥ a)", "relative_intensity": 0, "raman_active": true, "kinetic_energy": "Se 86%", "motion": "stretches Ho–Se and Ag–Se"}, {"frequency_cm-1": 178, "symmetry": "A", "relative_intensity": null, "raman_active": true, "kinetic_energy": "Se 90%", "motion": "stretches Ho–Se"}, {"frequency_cm-1": 195, "symmetry": "B2 (∥ b)", "relative_intensity": 0, "raman_active": true, "kinetic_energy": "Se 75%, Ho 19%", "motion": "stretches Ho–Se and Ag–Se"}, {"frequency_cm-1": 197, "symmetry": "B1 (∥ c)", "relative_intensity": 3, "raman_active": true, "kinetic_energy": "Se 98%", "motion": "stretches Ho–Se"}, {"frequency_cm-1": 207, "symmetry": "B3 (∥ a)", "relative_intensity": 1, "raman_active": true, "kinetic_energy": "Se 80%, Ho 19%", "motion": "stretches Ho–Se"}]}, "structure": {"cell": {"a": 4.21, "b": 6.806, "c": 13.708}, "sites": [["Ag", "4a", 0.0084, 0.2068, 0.1254], ["Ho", "4a", 0.2267, 0.7071, 0.1279], ["Se", "4a", 0.2272, 0.5879, 0.774], ["Se", "4a", 0.2324, 0.9886, 0.9735]], "relaxed_in": "r²SCAN", "starting_structure": "a calculated one from the Materials Project"}, "ground_state": {"method": "r²SCAN", "program": "our DFT code", "energy_above_hull_meV_per_atom": 8, "magnetic_order_without_4f_moments": "none"}, "notes_on_the_results": {"notes": ["The Born charges, as means over directions and each element's atoms, are 1.17 for Ag, 4.15 for Ho and −2.66 for Se. A line's dipole needn't follow from the mean Born charges, since their principal values run from −3.71 to −1.68 for Se.", "The remaining notes are on the crystal's structure and ground state.", "The crystal lies 8 meV per atom above another structure of this formula, one built by analogy with a form of HoAgTe₂, in space group P-42_1m."]}, "run_times": {"this_property": ["Our DFT code, r²SCAN DFPT Γ-point phonons, permittivity and Born charges with their ground state (16 atoms, 48 k-points, 960-point k-mesh for the field's response in a reduced basis): 36 min on 16 vCPUs (Intel Xeon)."]}}